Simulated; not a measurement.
{"formula": "Cs2NaAsF6", "space_group": "Fm-3m", "property": "Bader charges", "method": {"name": "r²SCAN, with Bader's analysis of the density", "program": "our DFT code", "known_error": "In our tests on over 100 crystals, our DFT code's and VASP's mean charges of an element differed by 0.01 e in the median, and by about 0.3 e at most, in perchlorates, where our DFT code's match a calculation with all the electrons."}, "notes": ["A Bader charge is not an oxidation state: in a salt it's usually smaller, and in an alloy it also counts how the atoms share the space.", "Our own script averages the atoms' charges, and gives any maximum of the density on a bond between two like atoms of a non-metal or metalloid to those atoms.", "The remaining notes are on the crystal's structure and ground state.", "The gap of a halide in r²SCAN is typically 25 to 35% too narrow, by our tests."], "structure": {"cell": {"a": 8.87}, "sites": [["Cs", "8c", 0.25, 0.25, 0.25], ["Na", "4a", 0, 0, 0], ["As", "4b", 0.5, 0.5, 0.5], ["F", "24e", 0.2662, 0, 0]], "relaxed_in": "r²SCAN", "starting_structure": "a calculated one from the Materials Project"}, "values": {"mean_charges_e": {"Cs": 0.92, "Na": 0.91, "As": 2.0, "F": -0.79}, "mean_basin_volumes_Å3": {"Cs": 31.6, "Na": 8.5, "As": 10.8, "F": 15.3}}, "ground_state": {"method": "r²SCAN", "program": "our DFT code", "energy_above_hull_meV_per_atom": 52, "magnetic_order": "none"}, "run_times": {"this_property": ["Our DFT code, r²SCAN single point with Bader charges (10 atoms, 6×6×6 k-mesh): 11 s on 4 vCPUs (Intel Xeon)."]}}